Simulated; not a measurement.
{"formula": "MnPt2", "space_group": "I4_1/amd", "property": "altermagnetism and spin splitting", "method": {"name": "r²SCAN", "program": "dft", "known_error": "Its classing of a given order agreed with a second analysis for all 137 antiferromagnets in our tests, so it is as sure as the calculated order and structure."}, "notes": ["In the calculated order, spins are opposed in all of the Mn–Mn pairs at 2.82 Å and in none at 3.85 Å. The real crystal's pattern can be another.", "The values leave out spin–orbit coupling.", "The remaining notes are on the crystal's structure and ground state.", "r²SCAN can give a metal moments that are too large, or that the real one lacks, and can choose the wrong order.", "r²SCAN's large moments on Mn made several metals' volumes over 5% too large in our tests."], "structure": {"origin_choice": 2, "cell": {"a": 3.897, "c": 23.581}, "sites": [["Mn", "8e", 0, 0.25, 0.2933], ["Pt", "8e", 0, 0.25, 0.1235], ["Pt", "8e", 0, 0.25, 0.7901]], "relaxed_in": "r²SCAN", "starting_structure": "a calculated one from the Alexandria database"}, "values": {"is_altermagnet": false, "largest_spin_moment_within_a_sphere_μB": 4.06, "best_other_order_less_best_altermagnet_meV_per_magnetic_atom": -61}, "ground_state": {"method": "r²SCAN", "program": "dft", "energy_above_hull_meV_per_atom": 1, "magnetic_order": "antiferromagnetic"}, "notes_on_the_results": {"notes": ["It isn't an altermagnet, since an inversion takes one spin's atoms to the other's, which makes the two spins' bands the same at every k-point. Of the orders that were searched, the best altermagnet lies 61 meV per Mn higher. That compares the best order of each sort on the structure and k-points of the search's rougher runs, and so leaves out what each gains by relaxing."]}}